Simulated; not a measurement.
{"formula": "CaWO4", "space_group": "I4_1/a", "property": "point defect", "of": {"defect": "interstitial H"}, "method": {"name": "HSE06 supercell at one k-point, with the atoms held where r²SCAN left them after a search in PBEsol, and corrected for its size", "program": "VASP 6.6.1, with our DFT code for the band gap and the permittivities, and pydefect 0.10.1 for the correction", "known_error": "Hydrogen's levels were 0.09 eV from measured ones on average in eight semiconductors, though in wide gaps it came out deep where a shallow state is also seen."}, "notes": ["Charges from +1 to −1 were calculated, in a supercell of 60 atoms whose images lie 10.0 Å apart. There, at one mean-value k-point, away from Γ, VASP relaxed ten defect structures with PBEsol, and then, with r²SCAN, the best at each charge that the defect held. A relaxation stops, often at its first step in the second functional, once it is predicted to gain under 4 meV more in the first or 8 meV in the second, and that gain is counted. One that runs out of steps may have up to 50 meV left. The size correction (after Kumagai and Oba) uses a static permittivity of 9.3 to 10.9 by axis.", "Only its likeliest places were calculated, so a lower one may have been missed. Only the nearest neighbours are listed, so longer bonds may be left out.", "In such a compound of W, HSE06's gap may be too wide as well as too narrow, and the levels' depths err with it.", "The remaining notes are on the crystal's structure and ground state.", "In a wide-gap oxide of Ti, V, Nb, Ta, Mo or W, the gap in r²SCAN is typically 0 to 15% below the measured edge of absorption, by our tests."], "structure": {"origin_choice": 2, "cell": {"a": 5.243, "c": 11.342}, "sites": [["Ca", "4a", 0, 0.25, 0.125], ["W", "4b", 0, 0.25, 0.625], ["O", "16f", 0.1533, 0.0086, 0.711]], "relaxed_in": "r²SCAN", "starting_structure": "a measured one from the Crystallography Open Database"}, "values": {"host_band_gap_eV": 5.69, "stable_charges": [1, 0, -1], "transition_levels": [{"charges": "+1/0", "above_valence_band_eV": 4.15, "below_conduction_band_eV": 1.54}, {"charges": "0/-1", "above_valence_band_eV": 4.41, "below_conduction_band_eV": 1.28}]}, "ground_state": {"method": "r²SCAN", "program": "our DFT code", "energy_above_hull_meV_per_atom": 0, "magnetic_order": "none"}, "notes_on_the_results": {"notes": ["VASP then ran HSE06 on three of the defect's structures and on the perfect cell, with the atoms held. Those are the states that were stable in r²SCAN or might become so, and the hybrid hasn't tested any other charge. The valence-band top is the perfect cell's highest level, moved by r²SCAN's step from its k-point to the true top, and the gap of 5.7 eV is HSE06's by our DFT code. These values leave out spin–orbit coupling, which narrows the ground state's gap by 0.04 eV.", "As the Fermi level rises through the gap, the defect's charge goes from +1 to 0, then −1. (+1/0) lies 4.15 eV above the valence-band top and 1.54 eV below the conduction-band bottom. (0/−1) lies 4.41 eV above the valence-band top and 1.28 eV below the conduction-band bottom.", "Counting from the valence-band top, the study from r²SCAN's energies, in the same gap, has (+1/−1) at 4.17 eV.", "At a charge of +1, it has 1 O at 1.03 Å. At a charge of 0, with one unpaired electron and 87% of the atoms' spin on one W, it has 1 O at 0.99 Å. At a charge of −1, it has 1 W at 1.74 Å and 1 O at 2.09 Å.", "The remaining notes are on the crystal's structure and ground state.", "An estimate puts this formula's other structure higher. It rests on a stored DFT result in our DFT code's r²SCAN+rVV10, shifted by a fit to the scale of our DFT code's r²SCAN. Only the shift depends on a structure that a learned potential relaxed."]}, "run_times": {"this_property": ["Our DFT code, r²SCAN single point (12 atoms, 75 k-points): 6 s on 4 vCPUs (AMD EPYC).", "Our DFT code, HSE06 single point with band energies (12 atoms, 32 k-points, bands at 1 k-point): 16 s on 16 vCPUs (AMD EPYC).", "Our DFT code, r²SCAN single point with band energies (12 atoms, 128 k-points, bands at 4 k-points): 9 s on 4 vCPUs (AMD EPYC).", "Our DFT code, r²SCAN DFPT Γ-point phonons, permittivity and Born charges with their ground state (12 atoms, 75 k-points, further k-points of its own for the field's response): 15 s on 16 vCPUs (AMD EPYC).", "pydefect, finite-size charge corrections, 12 runs: 2 to 3 s each on 4 vCPUs (AMD EPYC), summing to 26 s.", "Its runs, timed or not, include those on the perfect crystal, and the semilocal search for the defect's structures."]}}